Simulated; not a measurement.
{"material": "amorphous SiO₂/largely crystalline HfO₂ with an oxide layer of 50% Ca and 50% Sn", "family": "dipole layers between amorphous silica and largely crystalline hafnia", "design": {"dopant": "Sn", "codopant": "Ca", "share": 50}, "added_cations_1e14_per_cm2": {"Ca": 3.63, "Sn": 3.63}, "method": "Learned potentials made this structure. NEP89 quenched the two films, and PET-MAD relaxed them, and then, with every mass set to 25 u, melted the middle of the stack at 5000 K, held it at 3200 K for 4.5 ps, cooled it to 1400 K in 9 ps and then to 100 K, and relaxed it. r²SCAN at 500 eV (PAW, Γ point, dipole correction) then relaxed it for up to 12 steps, towards 0.12 eV/Å. Atoms tagged 0 stayed where the potentials put them, and those tagged 2 moved as one body. The undoped stacks' and crystalline oxides' values were calculated beforehand in the DFT code, with the same PAW files. A threshold shift is the vacuum step of a blank, which is the same stack with a layer of HfO₂, less this stack's.", "check_against_measurements": "This method missed its check: for six elements, differences between mean shifts were 0.32 V off, where 0.25 was allowed and predicting no change gives 0.44. That supports a large change's direction, and not its size. The other quantities are unchecked. No measured shift was compared for Ca. No measured shift was compared for Sn.", "limits": "There is no silicon channel, gate metal or fixed charge, and the layer was put at the interface by hand. The potentials have no explicit long-range electrostatics. PET-MAD's energies favour large dipoles more than r²SCAN's do, so it probably exaggerates differences between layers. The slab's free faces can set its gap. The melt's height is fixed by an assumed volume for each oxide, which the added thickness mostly repeats.", "note": "This is one small glass. Its step scatters from glass to glass by 0.6 to 1.2 V, depending on the layer, so only the mean of many is a prediction. A state's shares are as the DFT code divides it among the atoms, and another division would give other shares.", "zero_of_the_shifts": "The blank only adds HfO₂ to HfO₂, which should shift nothing, yet its vacuum step lies 0.26 ± 0.05 V from that of the stack with no layer, for an unknown cause. So the zero of these shifts is unsure by about that much, and those from the blank were mostly more negative than the measured ones.", "threshold_shift_of_all_cells_V": {"mean": -0.522, "standard_error": 0.074, "cells": 123, "mean_from_the_stack_with_no_layer": -0.273}, "r2SCAN": {"vacuum_step_hafnia_less_silica_eV": 0.318, "slab_gap_eV": 2.463, "highest_filled_state_shares": {"Si": 0.0, "O": 0.94, "Hf": 0.06, "Ca": 0.0, "Sn": 0.0}, "lowest_empty_state_shares": {"Si": 0.06, "O": 0.61, "Hf": 0.03, "Ca": 0.03, "Sn": 0.27}, "threshold_shift_V": -1.934, "largest_force_left_eV_per_angstrom": 0.103, "dopants": {"Ca": {"effective_coordination_number": 4.72, "oxygen_bond_angstrom": 2.351, "share_of_its_oxygens_on_Si": 0.28, "share_of_its_oxygens_on_Hf": 0.83}, "Sn": {"effective_coordination_number": 5.19, "oxygen_bond_angstrom": 2.039, "share_of_its_oxygens_on_Si": 0.25, "share_of_its_oxygens_on_Hf": 0.75}}, "Si_O_Si_bridges": 44, "oxygens_on_one_Si": 8, "O_O_bonds": 0}, "structure_from_the_learned_potentials": {"cell_angstrom": [10.5, 10.5, 29.0], "elements": "Si O Si O O O O O O Si O O O O Si Si O Si O Si O O O O Si O Si Si O O Si O O Si Si Si O O O Si O Si O O O Si Si Si Si O O O O O O O O O O O Si Si O O Si O O Si O O O O Hf O O O O O O O O O O O Hf Hf Hf O Hf O O O O O Hf Hf O O Hf O Hf O O O Hf O O O O Hf Hf O O Hf O O O O Hf Hf O O Hf Hf O O Hf O O Hf O O O Hf Hf O O O Hf O Hf O Hf O O O Ca O O O O Ca Ca O O O Sn Ca Sn Sn O O Sn O", "tags": "11101010110010101110000110000110000010011010110111100110111000100001110011112122211211121222111221212222121122212221211121121112211112211221222211111111111111111111", "positions_angstrom": [[3.063, 8.163, 11.82], [10.429, 0.829, 10.306], [3.235, 9.356, 14.533], [9.895, 1.526, 6.269], [6.264, 2.324, 12.223], [2.95, 8.216, 5.547], [2.91, 9.356, 12.923], [3.954, 6.67, 8.972], [8.816, 1.8, 12.142], [10.083, 0.776, 11.894], [7.539, 0.433, 5.501], [5.524, 9.154, 5.472], [1.582, 7.369, 11.887], [8.316, 4.594, 7.913], [6.285, 9.788, 10.836], [4.426, 3.384, 8.795], [3.627, 1.812, 12.419], [7.257, 4.398, 9.105], [1.874, 2.488, 10.58], [0.412, 2.685, 6.812], [1.203, 8.597, 7.458], [1.874, 0.763, 8.437], [1.94, 2.366, 6.396], [7.467, 5.664, 10.13], [8.222, 5.808, 11.574], [10.326, 4.081, 6.247], [7.068, 9.426, 5.942], [8.041, 10.284, 8.542], [0.317, 2.795, 8.441], [5.693, 8.532, 10.0], [2.067, 2.367, 12.208], [9.375, 7.399, 7.493], [2.1, 6.208, 7.041], [9.219, 7.242, 5.875], [4.06, 9.236, 6.202], [2.875, 1.327, 7.247], [0.904, 1.314, 12.679], [3.12, 4.274, 8.467], [8.546, 5.795, 5.55], [7.724, 2.894, 11.658], [6.631, 9.647, 12.41], [1.636, 7.568, 6.269], [7.574, 6.959, 12.511], [5.764, 4.244, 8.442], [7.579, 3.091, 10.059], [4.881, 1.922, 11.4], [8.265, 1.59, 6.378], [4.29, 8.237, 9.223], [0.598, 6.841, 10.655], [4.575, 3.08, 10.36], [7.667, 10.198, 10.091], [0.289, 7.352, 5.342], [3.415, 0.221, 6.203], [9.839, 6.124, 11.411], [3.148, 8.744, 10.295], [9.588, 9.929, 8.206], [8.098, 4.334, 12.302], [5.186, 0.496, 10.709], [1.913, 8.983, 15.366], [7.849, 1.303, 7.956], [10.303, 8.498, 8.256], [2.657, 5.803, 8.516], [1.474, 5.932, 9.646], [7.112, 9.356, 7.574], [8.732, 4.411, 6.369], [4.313, 8.902, 7.753], [8.168, 8.371, 5.341], [0.993, 1.711, 9.449], [9.727, 9.793, 12.451], [0.001, 8.075, 9.804], [4.19, 2.051, 7.892], [7.878, 3.098, 5.876], [4.582, 9.771, 18.438], [5.918, 3.951, 18.181], [3.977, 5.838, 19.98], [9.691, 3.324, 18.33], [0.7, 4.24, 23.658], [0.429, 4.151, 16.091], [4.202, 4.24, 23.658], [0.702, 9.489, 23.659], [9.454, 1.83, 21.649], [8.007, 0.418, 14.99], [4.946, 5.991, 16.997], [7.702, 9.488, 23.658], [3.384, 6.982, 16.299], [2.05, 4.001, 15.022], [8.079, 9.576, 16.815], [4.203, 9.488, 23.658], [2.65, 7.406, 19.581], [5.953, 9.806, 21.839], [5.95, 1.832, 21.649], [9.453, 9.805, 21.838], [9.096, 8.615, 18.164], [4.145, 8.601, 19.936], [3.962, 4.603, 18.496], [2.451, 8.338, 23.229], [4.199, 7.048, 23.596], [2.112, 2.034, 15.37], [9.453, 3.089, 23.231], [7.568, 0.6, 19.965], [4.202, 5.673, 22.128], [7.704, 4.239, 23.659], [7.704, 7.047, 23.599], [4.204, 1.798, 23.606], [9.632, 7.228, 19.492], [2.452, 4.557, 21.84], [3.169, 8.455, 17.636], [4.286, 0.639, 20.033], [9.453, 4.553, 21.836], [5.952, 3.088, 23.232], [9.453, 8.337, 23.23], [5.319, 1.263, 17.796], [0.702, 7.047, 23.603], [4.204, 0.426, 22.133], [2.446, 7.084, 21.645], [4.178, 3.101, 19.836], [0.703, 1.798, 23.604], [9.138, 0.731, 17.548], [7.962, 4.602, 18.445], [3.823, 1.716, 16.296], [2.454, 1.836, 21.651], [7.752, 4.236, 16.367], [9.224, 1.604, 19.452], [2.452, 3.09, 23.233], [2.344, 5.993, 17.857], [0.683, 5.775, 19.945], [2.564, 1.76, 19.567], [5.954, 4.556, 21.841], [5.953, 7.081, 21.647], [5.931, 2.107, 19.531], [6.822, 8.42, 14.742], [2.106, 3.444, 18.556], [7.929, 5.977, 19.889], [7.704, 0.423, 22.131], [0.702, 5.675, 22.129], [9.434, 8.639, 15.3], [0.892, 8.358, 19.399], [7.702, 1.797, 23.601], [0.704, 0.426, 22.132], [0.678, 0.935, 19.85], [7.704, 5.672, 22.129], [9.456, 7.081, 21.647], [5.952, 8.338, 23.229], [2.453, 9.809, 21.842], [3.666, 3.866, 16.385], [5.481, 2.501, 15.294], [6.025, 0.812, 14.081], [4.096, 0.124, 15.032], [4.237, 8.062, 14.769], [2.148, 6.084, 15.012], [6.285, 9.267, 17.547], [0.62, 7.566, 14.224], [9.244, 2.513, 16.037], [7.733, 3.071, 19.725], [5.46, 5.378, 14.254], [9.564, 5.946, 17.884], [5.81, 4.373, 15.932], [0.919, 9.685, 17.571], [8.303, 9.305, 13.759], [0.658, 4.752, 18.079], [1.89, 3.729, 13.029], [2.815, 0.62, 17.848], [5.777, 7.181, 13.589], [4.361, 7.273, 12.157]]}, "structure_after_r2SCAN": {"cell_angstrom": [10.5, 10.5, 29.0], "elements": "Si O Si O O O O O O Si O O O O Si Si O Si O Si O O O O Si O Si Si O O Si O O Si Si Si O O O Si O Si O O O Si Si Si Si O O O O O O O O O O O Si Si O O Si O O Si O O O O Hf O O O O O O O O O O O Hf Hf Hf O Hf O O O O O Hf Hf O O Hf O Hf O O O Hf O O O O Hf Hf O O Hf O O O O Hf Hf O O Hf Hf O O Hf O O Hf O O O Hf Hf O O O Hf O Hf O Hf O O O Ca O O O O Ca Ca O O O Sn Ca Sn Sn O O Sn O", "tags": "11101010110010101110000110000110000010011010110111100110111000100001110011112122211211121222111221212222121122212221211121121112211112211221222211111111111111111111", "positions_angstrom": [[3.046, 8.069, 11.771], [10.344, 0.804, 10.246], [3.008, 9.023, 14.474], [9.895, 1.526, 6.269], [6.24, 2.266, 12.207], [2.95, 8.216, 5.547], [2.975, 9.27, 12.86], [3.954, 6.67, 8.972], [8.824, 1.789, 12.125], [10.006, 0.671, 11.842], [7.539, 0.433, 5.501], [5.524, 9.154, 5.472], [1.553, 7.316, 11.853], [8.316, 4.594, 7.913], [6.237, 9.797, 10.78], [4.426, 3.384, 8.795], [3.611, 1.698, 12.375], [7.256, 4.389, 9.113], [1.864, 2.404, 10.559], [0.412, 2.685, 6.812], [1.203, 8.597, 7.458], [1.874, 0.763, 8.437], [1.94, 2.366, 6.396], [7.452, 5.658, 10.134], [8.161, 5.79, 11.603], [10.326, 4.081, 6.247], [7.068, 9.426, 5.942], [8.041, 10.284, 8.542], [0.317, 2.795, 8.441], [5.679, 8.518, 9.967], [2.019, 2.188, 12.177], [9.375, 7.399, 7.493], [2.1, 6.208, 7.041], [9.219, 7.242, 5.875], [4.06, 9.236, 6.202], [2.875, 1.327, 7.247], [0.908, 1.054, 12.563], [3.12, 4.274, 8.467], [8.546, 5.795, 5.55], [7.701, 2.854, 11.665], [6.499, 9.647, 12.352], [1.636, 7.568, 6.269], [7.475, 6.896, 12.567], [5.764, 4.244, 8.442], [7.561, 3.08, 10.06], [4.865, 1.904, 11.361], [8.265, 1.59, 6.378], [4.276, 8.232, 9.215], [0.56, 6.811, 10.638], [4.55, 3.096, 10.364], [7.648, 10.183, 10.079], [0.289, 7.352, 5.342], [3.415, 0.221, 6.203], [9.788, 6.153, 11.448], [3.119, 8.714, 10.268], [9.588, 9.929, 8.206], [8.079, 4.302, 12.297], [5.166, 0.517, 10.584], [1.622, 8.547, 15.113], [7.849, 1.303, 7.956], [10.303, 8.498, 8.256], [2.657, 5.803, 8.516], [1.439, 5.916, 9.615], [7.112, 9.356, 7.574], [8.732, 4.411, 6.369], [4.313, 8.902, 7.753], [8.168, 8.371, 5.341], [0.952, 1.674, 9.439], [9.518, 9.732, 12.395], [-0.021, 8.06, 9.797], [4.19, 2.051, 7.892], [7.878, 3.098, 5.876], [3.973, 9.45, 18.36], [5.316, 3.698, 18.09], [3.347, 5.536, 19.88], [9.099, 2.999, 18.291], [0.071, 3.899, 23.57], [-0.138, 3.765, 16.018], [3.573, 3.899, 23.57], [0.072, 9.148, 23.57], [8.824, 1.49, 21.561], [7.607, 0.297, 14.916], [4.314, 5.71, 16.793], [7.073, 9.147, 23.57], [2.715, 6.742, 16.202], [1.519, 3.661, 14.996], [7.475, 9.258, 16.726], [3.574, 9.148, 23.57], [2.031, 7.104, 19.509], [5.324, 9.465, 21.75], [5.321, 1.492, 21.561], [8.824, 9.464, 21.75], [8.486, 8.248, 18.014], [3.536, 8.287, 19.855], [3.355, 4.304, 18.405], [1.822, 7.997, 23.141], [3.57, 6.707, 23.508], [1.658, 1.686, 15.216], [8.824, 2.748, 23.143], [6.943, 0.282, 19.877], [3.573, 5.332, 22.04], [7.075, 3.898, 23.571], [7.075, 6.706, 23.511], [3.574, 1.458, 23.517], [9.01, 6.892, 19.414], [1.823, 4.217, 21.752], [2.502, 8.188, 17.575], [3.667, 0.326, 19.937], [8.824, 4.212, 21.748], [5.323, 2.747, 23.144], [8.824, 7.997, 23.142], [4.776, 0.942, 17.726], [0.073, 6.706, 23.514], [3.574, 0.086, 22.045], [1.817, 6.743, 21.557], [3.568, 2.793, 19.725], [0.074, 1.457, 23.516], [8.543, 0.385, 17.509], [7.361, 4.281, 18.386], [3.315, 1.415, 16.252], [1.825, 1.495, 21.562], [7.203, 3.92, 16.322], [8.603, 1.29, 19.398], [1.823, 2.749, 23.145], [1.732, 5.692, 17.752], [0.047, 5.445, 19.845], [1.954, 1.46, 19.489], [5.324, 4.215, 21.752], [5.324, 6.741, 21.558], [5.326, 1.793, 19.472], [6.486, 8.377, 14.688], [1.496, 3.148, 18.484], [7.31, 5.668, 19.802], [7.074, 0.082, 22.043], [0.073, 5.334, 22.041], [9.111, 8.461, 15.174], [0.249, 8.037, 19.363], [7.073, 1.456, 23.512], [0.075, 0.085, 22.044], [0.067, 0.594, 19.727], [7.075, 5.332, 22.041], [8.826, 6.74, 21.559], [5.323, 7.998, 23.14], [1.824, 9.469, 21.753], [3.087, 3.547, 16.322], [4.948, 2.265, 15.229], [5.578, 0.602, 14.032], [3.771, -0.238, 15.147], [3.921, 7.665, 14.729], [1.563, 5.752, 14.927], [5.694, 8.947, 17.464], [0.163, 7.264, 14.03], [8.645, 2.176, 16.007], [7.112, 2.756, 19.656], [5.404, 5.085, 14.116], [8.956, 5.618, 17.792], [5.283, 4.124, 15.862], [0.227, 9.461, 17.653], [8.052, 9.252, 13.695], [0.046, 4.43, 17.986], [1.727, 3.521, 12.993], [2.234, 0.353, 17.759], [5.575, 6.948, 13.65], [4.321, 7.136, 12.074]]}, "run_times": ["melt and quench of 2 cells with the learned potential PET-MAD, 64 runs (164 atoms): 2,916 to 5,098 s each on 4 vCPUs (AMD EPYC, Intel Xeon).", "r²SCAN relaxation, 128 runs (164 atoms): 119 to 1,020 s each on 16 vCPUs (AMD EPYC, Intel Xeon).", "HSE06 single point, 2 runs (164 atoms): 821 to 843 s each on 16 vCPUs (Intel Xeon)."]}